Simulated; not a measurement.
{"material": "amorphous SiO₂/largely crystalline HfO₂ with an oxide layer of 75% Mg and 25% La", "family": "dipole layers between amorphous silica and largely crystalline hafnia", "design": {"dopant": "La", "codopant": "Mg", "share": 75}, "added_cations_1e14_per_cm2": {"La": 1.81, "Mg": 5.44}, "method": "Learned potentials made this structure. NEP89 quenched the two films, and PET-MAD relaxed them, and then, with every mass set to 25 u, melted the middle of the stack at 5000 K, held it at 3200 K for 4.5 ps, cooled it to 1400 K in 9 ps and then to 100 K, and relaxed it. r²SCAN at 500 eV (PAW, Γ point, dipole correction) then relaxed it for up to 12 steps, towards 0.12 eV/Å. Atoms tagged 0 stayed where the potentials put them, and those tagged 2 moved as one body. The undoped stacks' and crystalline oxides' values were calculated beforehand in the DFT code, with the same PAW files. A threshold shift is the vacuum step of a blank, which is the same stack with a layer of HfO₂, less this stack's.", "check_against_measurements": "This method missed its check: for six elements, differences between mean shifts were 0.32 V off, where 0.25 was allowed and predicting no change gives 0.44. That supports a large change's direction, and not its size. The other quantities are unchecked.", "limits": "There is no silicon channel, gate metal or fixed charge, and the layer was put at the interface by hand. The potentials have no explicit long-range electrostatics. PET-MAD's energies favour large dipoles more than r²SCAN's do, so it probably exaggerates differences between layers. The slab's free faces can set its gap. The melt's height is fixed by an assumed volume for each oxide, which the added thickness mostly repeats.", "note": "This is one small glass. Its step scatters from glass to glass by 0.6 to 1.2 V, depending on the layer, so only the mean of many is a prediction. A state's shares are as the DFT code divides it among the atoms, and another division would give other shares.", "zero_of_the_shifts": "The blank only adds HfO₂ to HfO₂, which should shift nothing, yet its vacuum step lies 0.26 ± 0.05 V from that of the stack with no layer, for an unknown cause. So the zero of these shifts is unsure by about that much, and those from the blank were mostly more negative than the measured ones.", "threshold_shift_of_all_cells_V": {"mean": -0.414, "standard_error": 0.083, "cells": 127, "mean_from_the_stack_with_no_layer": -0.152}, "r2SCAN": {"vacuum_step_hafnia_less_silica_eV": 0.53, "slab_gap_eV": 3.064, "highest_filled_state_shares": {"O": 0.95, "Si": 0.0, "Hf": 0.05, "Mg": 0.0, "La": 0.0}, "lowest_empty_state_shares": {"O": 0.62, "Si": 0.27, "Hf": 0.0, "Mg": 0.11, "La": 0.0}, "threshold_shift_V": -2.089, "largest_force_left_eV_per_angstrom": 0.079, "dopants": {"La": {"effective_coordination_number": 5.74, "oxygen_bond_angstrom": 2.425, "share_of_its_oxygens_on_Si": 0.27, "share_of_its_oxygens_on_Hf": 0.82}, "Mg": {"effective_coordination_number": 3.82, "oxygen_bond_angstrom": 2.0, "share_of_its_oxygens_on_Si": 0.65, "share_of_its_oxygens_on_Hf": 0.5}}, "Si_O_Si_bridges": 40, "oxygens_on_one_Si": 16, "O_O_bonds": 0}, "structure_from_the_learned_potentials": {"cell_angstrom": [10.5, 10.5, 29.0], "elements": "O O Si O O O O Si Si O O Si O O O Si O O Si Si Si O O Si O O O Si O O Si Si O O O O O Si Si O O O Si Si O O Si O O Si O O O O O O O O O Si O Si Si O O O O Si Si O O Si O Hf O Hf O Hf Hf O O Hf Hf O O O O Hf O O O O O O O Hf O Hf O Hf O Hf O O Hf O O Hf O O O Hf O Hf O O O O O Hf O O O Hf O O O O Hf Hf O Hf Hf Hf O O O Hf O O O O O Hf Mg La La O Mg O O Mg O Mg O O Mg O O Mg O", "tags": "01110100010100111001001000001100110001001010111011101010000110101111011111221112112122221122211211111212211122222222111112111212122112122221122211111111111111111", "positions_angstrom": [[2.293, 9.936, 7.434], [7.623, 0.639, 10.548], [5.163, 7.57, 11.66], [5.21, 6.221, 12.644], [10.026, 10.475, 7.639], [6.477, 8.831, 15.436], [7.614, 9.796, 6.33], [3.198, 8.731, 6.84], [0.568, 2.601, 8.907], [4.213, 8.749, 12.206], [9.346, 1.275, 5.542], [3.923, 10.369, 11.957], [1.461, 1.271, 8.915], [9.196, 4.045, 5.674], [7.677, 5.08, 12.374], [5.064, 5.503, 9.586], [6.616, 8.104, 11.24], [6.15, 9.936, 8.486], [1.002, 10.329, 8.334], [8.924, 4.069, 12.795], [3.392, 6.002, 7.716], [3.493, 7.612, 7.992], [10.309, 4.496, 12.064], [0.441, 7.893, 6.039], [5.853, 1.203, 6.524], [0.282, 7.858, 7.681], [1.754, 5.787, 7.782], [6.083, 5.442, 6.981], [8.624, 7.156, 16.044], [4.961, 0.268, 10.723], [0.398, 6.431, 8.491], [9.341, 2.633, 6.463], [5.829, 4.59, 10.617], [5.548, 3.524, 12.975], [2.081, 8.043, 5.768], [0.166, 2.857, 7.365], [4.703, 9.292, 6.358], [6.088, 4.802, 12.241], [6.062, 10.117, 6.87], [10.09, 9.16, 5.458], [4.177, 6.78, 16.06], [6.029, 2.026, 8.985], [1.235, 3.854, 11.533], [9.2, 10.286, 6.234], [0.876, 9.365, 9.619], [1.208, 3.741, 9.855], [1.056, 0.719, 12.224], [9.614, 5.577, 7.896], [10.063, 0.503, 11.508], [4.792, 5.312, 15.929], [9.616, 2.292, 9.674], [6.267, 6.156, 8.424], [10.38, 8.354, 11.915], [4.55, 5.86, 6.515], [1.276, 2.332, 12.176], [10.116, 6.56, 5.528], [7.469, 5.895, 6.208], [5.995, 3.833, 6.985], [8.076, 2.392, 7.443], [6.188, 0.619, 9.77], [4.206, 0.79, 13.246], [9.087, 5.544, 6.319], [8.966, 1.566, 10.955], [3.85, 4.76, 8.686], [8.862, 8.385, 9.881], [3.045, 2.319, 15.797], [4.567, 6.881, 10.274], [10.419, 8.285, 10.345], [6.465, 2.39, 7.467], [8.531, 2.596, 12.135], [0.476, 6.753, 10.024], [8.083, 8.557, 15.317], [6.579, 4.48, 19.893], [8.08, 0.084, 19.38], [4.658, 0.505, 21.532], [8.15, 1.767, 23.111], [0.638, 9.827, 17.911], [1.215, 5.805, 19.16], [2.775, 3.23, 17.613], [6.396, 2.918, 23.54], [1.314, 4.497, 17.675], [4.488, 2.463, 14.341], [9.896, 4.352, 22.009], [9.496, 1.649, 19.119], [4.658, 5.755, 21.527], [9.903, 0.476, 23.485], [1.147, 0.51, 21.528], [4.652, 7.014, 23.108], [5.701, 0.214, 17.615], [4.626, 4.559, 17.392], [9.906, 8.168, 23.538], [8.154, 8.483, 21.725], [4.655, 8.482, 21.72], [6.272, 9.781, 19.982], [7.806, 3.255, 17.128], [4.651, 1.767, 23.111], [4.326, 2.373, 18.63], [4.605, 5.503, 19.392], [10.038, 7.12, 19.363], [8.187, 4.978, 16.093], [8.665, 8.624, 13.828], [1.148, 1.768, 23.11], [8.99, 4.171, 14.409], [1.147, 3.234, 21.719], [1.15, 7.018, 23.105], [2.956, 10.322, 19.745], [8.367, 5.436, 18.075], [8.306, 3.403, 19.115], [6.407, 0.477, 23.483], [4.65, 3.229, 21.716], [2.9, 5.725, 23.471], [9.903, 9.604, 22.012], [8.146, 5.76, 21.528], [2.899, 4.348, 22.006], [8.148, 3.233, 21.721], [1.142, 5.758, 21.525], [3.941, 4.55, 14.788], [2.871, 4.394, 19.851], [0.949, 6.915, 17.393], [9.942, 8.288, 17.513], [6.013, 6.937, 19.087], [2.9, 8.165, 23.537], [6.897, 1.806, 19.286], [4.787, 0.673, 19.453], [9.9, 4.405, 19.932], [6.401, 5.725, 23.484], [3.15, 6.758, 18.919], [6.4, 8.167, 23.542], [2.219, 7.564, 15.994], [6.406, 9.6, 22.014], [8.158, 0.509, 21.53], [0.888, 0.566, 19.411], [8.04, 6.691, 19.536], [6.399, 4.352, 22.011], [1.593, 1.737, 17.991], [9.898, 2.919, 23.538], [2.9, 0.476, 23.479], [8.152, 7.015, 23.112], [2.899, 2.916, 23.536], [8.082, 8.56, 18.538], [9.85, 9.81, 20.024], [1.153, 8.484, 21.714], [9.897, 5.726, 23.481], [2.904, 9.6, 22.012], [7.096, 8.013, 9.327], [5.239, 8.44, 17.465], [1.542, 0.351, 15.956], [2.504, 4.663, 11.987], [6.792, 0.249, 15.94], [1.982, 7.134, 14.09], [2.387, 0.067, 11.494], [8.393, 8.662, 11.954], [8.625, 9.824, 16.262], [5.971, 2.452, 17.457], [6.363, 5.343, 15.576], [0.951, 0.034, 13.663], [3.112, 5.746, 13.388], [3.162, 9.25, 16.406], [0.52, 8.683, 15.665], [0.358, 8.504, 13.738], [5.921, 1.936, 15.49]]}, "structure_after_r2SCAN": {"cell_angstrom": [10.5, 10.5, 29.0], "elements": "O O Si O O O O Si Si O O Si O O O Si O O Si Si Si O O Si O O O Si O O Si Si O O O O O Si Si O O O Si Si O O Si O O Si O O O O O O O O O Si O Si Si O O O O Si Si O O Si O Hf O Hf O Hf Hf O O Hf Hf O O O O Hf O O O O O O O Hf O Hf O Hf O Hf O O Hf O O Hf O O O Hf O Hf O O O O O Hf O O O Hf O O O O Hf Hf O Hf Hf Hf O O O Hf O O O O O Hf Mg La La O Mg O O Mg O Mg O O Mg O O Mg O", "tags": "01110100010100111001001000001100110001001010111011101010000110101111011111221112112122221122211211111212211122222222111112111212122112122221122211111111111111111", "positions_angstrom": [[2.293, 9.936, 7.434], [7.667, 0.651, 10.503], [5.165, 7.492, 11.677], [5.257, 6.139, 12.643], [10.026, 10.475, 7.639], [6.54, 8.607, 15.55], [7.614, 9.796, 6.33], [3.198, 8.731, 6.84], [0.568, 2.601, 8.907], [4.26, 8.708, 12.207], [9.346, 1.275, 5.542], [3.974, 10.329, 11.972], [1.461, 1.271, 8.915], [9.196, 4.045, 5.674], [7.745, 5.053, 12.342], [5.062, 5.468, 9.605], [6.627, 7.985, 11.232], [6.15, 9.936, 8.486], [1.002, 10.329, 8.334], [8.993, 4.038, 12.782], [3.392, 6.002, 7.716], [3.493, 7.612, 7.992], [10.359, 4.476, 12.015], [0.441, 7.893, 6.039], [5.853, 1.203, 6.524], [0.282, 7.858, 7.681], [1.754, 5.787, 7.782], [6.083, 5.442, 6.981], [8.774, 7.023, 16.11], [5.015, 0.238, 10.742], [0.398, 6.431, 8.491], [9.341, 2.633, 6.463], [5.874, 4.56, 10.601], [5.664, 3.429, 12.953], [2.081, 8.043, 5.768], [0.166, 2.857, 7.365], [4.703, 9.292, 6.358], [6.153, 4.736, 12.235], [6.062, 10.117, 6.87], [10.09, 9.16, 5.458], [4.238, 6.658, 16.049], [6.029, 2.026, 8.985], [1.292, 3.839, 11.5], [9.2, 10.286, 6.234], [0.878, 9.356, 9.608], [1.234, 3.746, 9.82], [1.114, 0.705, 12.214], [9.614, 5.577, 7.896], [10.143, 0.495, 11.462], [4.913, 5.215, 15.922], [9.624, 2.299, 9.667], [6.267, 6.156, 8.424], [10.402, 8.319, 11.924], [4.55, 5.86, 6.515], [1.333, 2.319, 12.137], [10.116, 6.56, 5.528], [7.469, 5.895, 6.208], [5.995, 3.833, 6.985], [8.076, 2.392, 7.443], [6.217, 0.625, 9.777], [4.274, 0.723, 13.268], [9.087, 5.544, 6.319], [9.013, 1.539, 10.955], [3.85, 4.76, 8.686], [8.879, 8.306, 9.899], [3.216, 2.22, 15.836], [4.534, 6.829, 10.296], [10.439, 8.277, 10.357], [6.465, 2.39, 7.467], [8.594, 2.558, 12.147], [0.512, 6.752, 10.017], [8.149, 8.394, 15.401], [6.745, 4.304, 19.912], [8.28, -0.051, 19.434], [4.841, 0.37, 21.558], [8.333, 1.632, 23.137], [0.779, 9.742, 17.903], [1.433, 5.714, 19.176], [2.951, 3.124, 17.683], [6.579, 2.783, 23.566], [1.496, 4.401, 17.698], [4.643, 2.363, 14.386], [10.079, 4.218, 22.035], [9.7, 1.525, 19.164], [4.84, 5.62, 21.553], [10.086, 0.342, 23.512], [1.33, 0.376, 21.554], [4.835, 6.88, 23.134], [5.671, 0.067, 17.623], [4.787, 4.443, 17.372], [10.089, 8.033, 23.564], [8.336, 8.348, 21.751], [4.838, 8.347, 21.746], [6.449, 9.685, 19.997], [7.972, 3.158, 17.113], [4.834, 1.632, 23.137], [4.528, 2.323, 18.714], [4.83, 5.315, 19.431], [10.235, 6.983, 19.379], [8.308, 4.894, 16.118], [8.695, 8.428, 13.887], [1.331, 1.633, 23.136], [9.105, 4.146, 14.383], [1.33, 3.1, 21.745], [1.332, 6.883, 23.131], [3.142, 10.177, 19.758], [8.53, 5.312, 18.104], [8.505, 3.273, 19.115], [6.59, 0.342, 23.509], [4.833, 3.094, 21.742], [3.082, 5.59, 23.497], [10.086, 9.47, 22.038], [8.329, 5.626, 21.554], [3.082, 4.213, 22.032], [8.33, 3.099, 21.747], [1.324, 5.623, 21.551], [4.083, 4.438, 14.766], [3.04, 4.273, 19.86], [1.171, 6.853, 17.424], [10.11, 8.174, 17.549], [6.204, 6.773, 19.115], [3.083, 8.03, 23.563], [7.106, 1.652, 19.202], [4.95, 0.584, 19.488], [10.066, 4.282, 19.955], [6.584, 5.591, 23.51], [3.406, 6.636, 18.948], [6.583, 8.032, 23.568], [2.305, 7.481, 15.914], [6.589, 9.466, 22.04], [8.341, 0.375, 21.556], [1.068, 0.43, 19.44], [8.243, 6.57, 19.578], [6.582, 4.217, 22.037], [1.784, 1.627, 18.044], [10.081, 2.784, 23.564], [3.083, 0.341, 23.505], [8.335, 6.88, 23.138], [3.082, 2.782, 23.562], [8.28, 8.437, 18.604], [10.056, 9.666, 20.048], [1.335, 8.35, 21.74], [10.08, 5.592, 23.507], [3.086, 9.466, 22.038], [7.113, 7.981, 9.34], [5.202, 8.286, 17.623], [1.655, 0.286, 15.972], [2.574, 4.64, 11.922], [6.805, 0.04, 16.002], [2.022, 7.026, 14.019], [2.447, 0.044, 11.486], [8.412, 8.291, 12.036], [8.694, 9.689, 16.289], [6.141, 2.35, 17.481], [6.49, 5.264, 15.57], [1.002, 0.015, 13.65], [3.169, 5.615, 13.406], [3.237, 9.155, 16.33], [0.608, 8.596, 15.656], [0.406, 8.447, 13.748], [6.069, 1.804, 15.514]]}, "run_times": ["melt and quench of 2 cells with the learned potential PET-MAD, 64 runs (161 atoms): 1,964 to 5,217 s each on 4 vCPUs (AMD EPYC, Intel Xeon).", "r²SCAN relaxation, 127 runs (161 atoms): 102 to 968 s each on 16 vCPUs (AMD EPYC, Intel Xeon).", "HSE06 single point, 4 runs (161 atoms): 380 to 702 s each on 16 vCPUs (AMD EPYC, Intel Xeon)."]}